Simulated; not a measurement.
{"formula": "Li2CeNpS4", "space_group": "P2/m", "property": "refractive index and optical absorption", "method": {"name": "r²SCAN by independent particles, moved to HSE06's gap, without excitons, local fields, phonons or spin–orbit coupling", "program": "dft", "known_error": "We have no test on magnets, and in our tests on 54 other crystals with direct gaps over 1.2 eV, it missed the refractive index measured below the gap by 3% on average."}, "notes": ["Spin–orbit coupling, which is left out, splits a partly filled f shell, and may change the gap and this spectrum markedly.", "The onsets share the error of HSE06's gap. We have no test on such magnets, and in our tests on four magnetic dioxides of actinides HSE06 missed the measured gap by 0.3 eV on average.", "The remaining notes are on the crystal's structure and ground state.", "r²SCAN leaves the 4f electron of trivalent Ce at the Fermi level, which can make an insulator a metal. A partly filled 4f shell has several states in r²SCAN, and a calculation can end in one that is up to 0.1 eV per atom above the lowest.", "A partly filled 5f shell has several states in r²SCAN, and a calculation can end in one that is up to 0.1 eV per atom above the lowest, with another gap and another ranking of the magnetic orders.", "The ground state's moments on neptunium are the spins alone, without the orbital moments that spin–orbit coupling brings. The real moments on neptunium, and their order, may be quite different, or they may vanish.", "r²SCAN puts the filled 5f levels of neptunium too high and the empty ones too low, so the real gap may be much wider than r²SCAN's.", "r²SCAN can choose the wrong magnetic order, or give one to a crystal that really has none."], "structure": {"cell": {"a": 6.624, "b": 4.069, "c": 7.046, "beta": 110.7}, "sites": [["Li", "1a", 0, 0, 0], ["Li", "1f", 0, 0.5, 0.5], ["Ce", "1e", 0.5, 0.5, 0], ["Np", "1g", 0.5, 0, 0.5], ["S", "2m", 0.2438, 0, 0.7448], ["S", "2n", 0.2457, 0.5, 0.2521]], "relaxed_in": "r²SCAN", "starting_structure": "a calculated one from the Alexandria database"}, "values": {"refractive_index_at_long_wavelengths": 2.44, "electronic_permittivity": 5.97, "refractive_index_at_589_nm": 2.84, "refractive_index_at_589_nm_by_polarisation": {"nearly perpendicular to the bc plane": 2.48, "along b": 2.88, "at 4° from c": 3.17}, "birefringence_at_long_wavelengths": 0.272, "birefringence_at_589_nm": 0.695, "abbe_number": null, "onset_of_direct_absorption_at_1_per_μm_eV": 1.65, "onset_above_band_gap_eV": 0.23, "onset_of_direct_absorption_at_10_per_μm_eV": 2.28, "direct_absorption_at_589_nm_per_μm": 2.4, "efficiency_of_an_ideal_solar_cell_0.5_μm_thick_by_direct_absorption_percent": 24.9}, "ground_state": {"method": "r²SCAN", "program": "dft", "energy_above_hull_meV_per_atom": 37, "magnetic_order": "antiferromagnetic", "kind_of_order_is_decided_in_this_method": false}, "notes_on_the_results": {"notes": ["Every transition is moved up by 0.86 eV, which makes the least direct gap 1.44 eV, as in HSE06. The band gap in HSE06 is 1.42 eV, and without phonons nothing is absorbed between the two.", "The transition across r²SCAN's least direct gap is weak: its Kane energy 2|p|²/m is 0.01 eV, as a mean over polarisations. The first transition at that point whose mean Kane energy is 1 eV or more lies 2.68 eV higher.", "Some polarisation reaches 1 per μm at 1.58 eV, and at 1.81 eV all of them do, a spread of 0.23 eV. The first polarisation lies nearly perpendicular to the ab plane and the last along b, 90° apart.", "Up to 8 eV, the mean ε₂, smoothed by 0.1 eV, has peaks of 3.1 at 2.4 eV, 6.1 at 5.2 eV and 9.8 at 7.9 eV.", "Light of 589 nm lies above the direct gap, so the index there is the real part of a complex one, which we haven't tested and which can change fast with the wavelength. The mean index doesn't rise from 656 nm to 486, where it is 2.65 and 2.47, so it has no Abbe number.", "The mean indices, the absorption, its onsets and the efficiency are from n and k averaged over the three principal polarisations, whose permittivities are the eigenvalues of the complex tensor. The electronic permittivity is the mean of those eigenvalues in the static limit, and so needn't be the mean index squared. At 589 nm the three polarisations have indices of 2.48, 2.88 and 3.17, and coefficients 4πk/λ of 1.6, 1.4 and 4.4 per μm. The onsets that are given for single polarisations are for linear ones, which needn't be these. Where the polarisations differ much, a real film or powder can be far from their mean, depending on its grains' size and orientation.", "Sunlight (AM1.5G) offers 31.9 mA/cm² above the band gap of 1.42 eV, of which a film 500 nm thick on a mirror, with no reflection at its front, absorbs 24.2. With only the radiative loss of a perfect absorber with that gap, a film's efficiency would be 24.9%. That is as uncertain as the absorption near the edge.", "The shift exceeds the gap that it corrects, so the strength of the absorption near the edge is uncertain. Where that absorption is strong, the index is uncertain too, even at long wavelengths. A first run for the transitions at the least direct gap, which isn't listed, settled in another electronic state. It was repeated from the ground state's saved density, and its time includes finding that density again. That density is from an SCF without the optical output, with a smearing of 0.05 eV, starting moments of up to 3.64 μB (the ground state's reach 3.64) and the setting mixing: {negative_modes: turned}. The listed iterations are the optical run's alone. In a magnet one shift for all transitions is crude, and those within an ion's own shell, which colour many such crystals, are missing. Its magnetic order, with its orbitals, has less symmetry than the given structure, and so adds to any difference between polarisations. Domains, or warmth, would average that part out. With Np, spin–orbit coupling could lower the edge by anything from almost nothing to about 1.2 eV, and no value from this spectrum is corrected for that. If p, d or f levels of Np form a band edge, spin–orbit coupling mixes them, which can brighten a weak or forbidden transition, though not one that parity forbids, and can shrink the spread between polarisations. r²SCAN misplaces the f levels of Ce and Np, so the transitions from or to them are unreliable."]}, "run_times": {"this_property": ["HSE06 single point with band energies, 2 runs (16 atoms, 30 k-points, bands at 6 k-points, spin-polarised): 24 to 32 min each on 16 vCPUs (Intel Xeon).", "PBEsol+U single point, 2 runs (16 atoms, 8 k-points, spin-polarised): 22 s to 2.0 min each on 4 vCPUs (Intel Xeon).", "PBEsol+U search for the lowest filling of the orbitals (16 atoms, 8 k-points, spin-polarised, light settings): 2.0 min on 4 vCPUs (Intel Xeon).", "r²SCAN single point with independent-particle optics, 2 runs (16 atoms, 120 k-points, spin-polarised): 5.2 min (1 k-point for the optics, 72 empty bands) and 19 min (115 empty bands, k·p interpolation between the k-points) on 16 vCPUs (Intel Xeon).", "Together these used 22 vCPU-hours."]}}